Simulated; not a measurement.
{"formula": "TlMnCrCl6", "space_group": "P312", "property": "magnetic ordering temperature, exchange couplings and magnons", "method": {"name": "r²SCAN+U+rVV10 (U = 1.7 eV on Mn and 1 eV on Cr) fit to collinear orders' energies, with a classical Monte Carlo", "program": "The DFT code and UppASD 6.0.2", "known_error": "On oxides and fluorides with a U it was mostly too low, and came within a quarter of the measured ordering temperature for 7 of 9 in our first test but only 1 of 11 in a second, where it gave 0.1 to 2 times the measured one, and it was far too high for a ferromagnetic iodide."}, "notes": ["These values belong to the calculated collinear order, which may well not be the real one, and another order would have others.", "The couplings are from the energies of collinear orders, with the relaxed crystal held. 13 runs were made, in cells of up to 18 atoms. The k-meshes have 18 to 64 points.", "The model leaves out anisotropy, which can hold a collinear order against a small gain.", "The Curie–Weiss temperature is much rougher than an ordering temperature, and can have the wrong sign where couplings compete.", "A coupling's neighbours are the number of such pairs that an atom of its first site has, on average.", "With a U the couplings and magnons may still be too strong. Classical spins order too low, which can hide that in the temperature.", "The values leave out spin–orbit coupling.", "The remaining notes are on the crystal's structure and ground state.", "In our tests on five chlorides and bromides, the gap in r²SCAN with a U was up to 1.5 eV too narrow.", "r²SCAN+U+rVV10 can choose the wrong magnetic order, or give one to a crystal that really has none."], "caution": "Some of these results are doubtful; see the notes after them.", "values": {"curie_temperature_K": null, "mean_field_temperature_K": null, "curie_weiss_temperature_K": 10, "model_keeps_the_order": false, "magnon_bandwidth_meV": null, "mean_spins_with_what_they_induce_μB": {"Mn": 5.0, "Cr": 3.0}, "chief_couplings": [{"pair": "Mn–Cr", "distance_Å": 3.67, "neighbours": 3, "J_meV": 1.17}, {"pair": "Cr–Cr", "distance_Å": 6.35, "neighbours": 6, "J_meV": -0.1}, {"pair": "Mn–Mn", "distance_Å": 6.95, "neighbours": 2, "J_meV": -0.2}]}, "structure": {"cell": {"a": 6.355, "c": 6.947}, "sites": [["Tl", "1a", 0, 0, 0], ["Mn", "1d", "1/3", "2/3", 0.5], ["Cr", "1f", "2/3", "1/3", 0.5], ["Cl", "6l", 0.3771, 0.0199, 0.3018]], "relaxed_in": "r²SCAN+U+rVV10 (U = 1.7 eV on Mn and 1 eV on Cr)", "starting_structure": "a calculated one from the Alexandria database"}, "ground_state": {"method": "r²SCAN+U+rVV10", "program": "dft", "energy_above_hull_meV_per_atom": 35, "magnetic_order": "ferromagnetic", "kind_of_order_is_decided_in_this_method": false}, "notes_on_the_results": {"notes": ["They are fitted to E = −Σ J e·e over pairs of unit vectors, so a positive J favours parallel spins. There are 6 couplings, out to 7.3 Å, which take in those of longer bonds. Of the couplings, 3 are too small to tell from none, and taken as none. The fit misses the energies by 0.09 meV per spin, where those energies span 3.5 meV per spin. So large a misfit could hide weak couplings that matter, so the results are rough.", "All of one atom's couplings add up to: Mn +3.12, Cr +2.89 meV.", "Cooled in UppASD, the model ends in another collinear order, 0.20 meV per spin below this order. That gain is 11.8% of the cooled state's energy. In that state the Mn–Mn pairs at 6.95 Å that are parallel in this order have a mean cosine of −1.00.", "In a classical Monte Carlo (UppASD) the cooled state orders at 6.9 K, against 13 K in mean field. Since that state isn't the collinear order that was calculated, neither of its temperatures is given as a value.", "With the same couplings, quantum spins that all had one S would have mean-field and Curie–Weiss temperatures (S + 1)/S times as large as these classical ones. But the model's moments differ in size, and if the real spins do too, no such factor holds.", "The remaining notes are on the crystal's structure and ground state.", "The magnetic order is undecided, since the lowest states are too close to rank with confidence.", "The gap depends on the order: in r²SCAN+U+rVV10 and on the same k-points, another state, with opposed spins and no net moment, has a gap that is 0.22 eV wider."]}, "run_times": {"this_property": ["r²SCAN+U+rVV10 single point, 4 runs (18 atoms, 24 k-points, spin-polarised): 8 to 20 s each on 16 vCPUs, summing to 57 s.", "r²SCAN+U+rVV10 single point, 9 runs (spin-polarised): from 15 s (9 atoms, 4×4×4 k-mesh) to 31 s (18 atoms, 18 k-points) on 4 vCPUs (Intel Xeon), summing to 3.5 min.", "UppASD, classical Heisenberg Monte Carlo temperature scan with the model's ground state (2 spins and 7 couplings per cell, supercells of some thousands of spins): 28 s on 16 vCPUs (AMD EPYC).", "Together these used 36 vCPU-minutes."]}}